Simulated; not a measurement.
{"formula": "Sr3Sc2O6", "space_group": "I4/mmm", "property": "surface energy and band edges", "of": {"face": "(1 0 3)", "termination": "Sr, with 2 O at 0.72 Å beneath it as cut"}, "method": {"name": "r²SCAN on a slab, with HSE06 for the band edges that are marked so", "program": "dft", "known_error": "In our tests on ten faces, ionisation energies were on average 0.4 eV off in HSE06 and 0.8 in r²SCAN, and up to 1.1 and 1.7 too low (MgO), and seven faces' affinities 0.3 and 0.4 eV off on average, and up to 0.9 and 1.2; the surface energy is untested."}, "notes": ["The band edges are the crystal's own, and leave out the face's states in the gap.", "The cut breaks 25.2 Sr–O (2.62 to 2.89 Å) and 4.2 Sc–O (2.06 Å) bonds per nm², for the two new faces together.", "The slab is bare and stoichiometric. A learned potential (PET-OMat) chose its cut and starting positions, from which r²SCAN relaxed it, with its middle held. A reconstruction may have been missed.", "The remaining notes are on the crystal's structure and ground state.", "The gap in r²SCAN is typically 20 to 30% too narrow, by our tests."], "caution": "Some of these results are doubtful; see the notes after them.", "values": {"surface_energy_J_per_m2": 1.15, "ionisation_energy_eV": 3.46, "electron_affinity_eV": 0.42, "ionisation_energy_hse06_eV": 4.11, "electron_affinity_hse06_eV": 0.06, "gap_at_face_eV": 1.87, "filled_surface_states_above_valence_top_eV": 0.25, "empty_surface_states_below_conduction_bottom_eV": 0.92, "tensile_surface_stress_averaged_over_directions_N_per_m": 0.1, "outer_atoms_move_out_from_slab_middle_A": {"Sr": -0.3}}, "structure": {"cell": {"a": 4.056, "c": 20.066}, "sites": [["Sr", "2a", 0, 0, 0], ["Sr", "4e", 0, 0, 0.1811], ["Sc", "4e", 0, 0, 0.3986], ["O", "4e", 0, 0, 0.3013], ["O", "8g", 0, 0.5, 0.0826]], "relaxed_in": "r²SCAN", "starting_structure": "a calculated one, made by putting other elements into a structure from the Materials Project or the Crystallography Open Database and relaxing it with the learned potential PET-OMat", "slab": {"atoms": 55, "thickness_A": 17.3, "surface_cell": {"a": 4.06, "b": 11.91, "gamma": 99.8}}}, "ground_state": {"method": "r²SCAN", "program": "dft", "energy_above_hull_meV_per_atom": 35, "magnetic_order": "none"}, "notes_on_the_results": {"notes": ["The lowest of the face's empty states lies only 1.34 eV under the vacuum level, and so may reach well outside the face.", "Another cut of this face gives 1.13 J/m²."]}, "run_times": {"this_property": ["The learned potential PET-OMat, first guess at the structure, which DFT may not use (11 atoms): 9 s on 4 vCPUs (Intel Xeon).", "The learned potential PET-OMat, screening and relaxations of candidate slabs, 3 runs (at most 128 atoms): from 35 s (1 face) to 5.6 min (13 faces) on 16 vCPUs (Intel Xeon), summing to 7.2 min.", "r²SCAN relaxation in a fixed cell, 7 runs (cell with vacuum): from 11 s (33 atoms, 16 k-points, 2 steps) to 39 s (55 atoms, 8 k-points, 8 steps) on 16 vCPUs (AMD EPYC), summing to 3.1 min.", "r²SCAN relaxation in a fixed cell (22 atoms, 16 k-points, cell with vacuum, 4 steps): 17 s on 4 vCPUs (AMD EPYC).", "r²SCAN single point, 12 runs: from 8 s (11 atoms, 75 k-points) to 37 s (33 atoms, 10 k-points, cell with vacuum) on 4 vCPUs (AMD EPYC), summing to 4.4 min.", "r²SCAN single point, 3 runs (55 atoms, 10 k-points, cell with vacuum): 23 to 29 s each on 16 vCPUs (AMD EPYC), summing to 78 s.", "r²SCAN single point with band energies, 4 runs (cell with vacuum): from 18 s (33 atoms, 25 k-points, bands at 23 k-points) to 52 s (55 atoms, 10 k-points, bands at 24 k-points) on 16 vCPUs (AMD EPYC), summing to 2.8 min.", "r²SCAN single point with band energies (11 atoms, 49 k-points, bands at 1 k-point): 6 s on 4 vCPUs (AMD EPYC).", "HSE06 single point with band energies (11 atoms, 49 k-points, bands at 2 k-points): 7 s on 16 vCPUs (AMD EPYC).", "HSE06 single point, 4 runs (9 k-points, cell with vacuum): from 36 s (22 atoms) to 8.7 min (33 atoms) on 16 vCPUs (AMD EPYC), summing to 26 min.", "Together these used 11 vCPU-hours.", "These runs were for 4 cuts of its faces together."]}}